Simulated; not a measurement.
{"formula": "Ca4LaO(BO3)3", "space_group": "Cm", "property": "dielectric response", "method": {"name": "r²SCAN perturbation theory, at 0 K", "program": "dft", "known_error": "In our tests against measurements, in r²SCAN, electronic permittivities of main-group and closed-shell compounds were typically 4% too high (65 crystals), and static ones under 20 were 4% off (85, mostly measured at room temperature)."}, "notes": ["The indices and the reflectance, at normal incidence, hold well below the gap and above the vibrations, and the polarisability is by Clausius and Mossotti's relation. A single permittivity is a mean over directions, and the single index and the reflectance follow from the mean electronic permittivity. The principal indices are listed lowest first, and the birefringence is their spread.", "Tensors have x along a and y in the plane of a and b, and a Born tensor is that of the atom at its site's listed position, with a row for each direction of the field. An element's sites are numbered in the structure's order.", "The listed frequencies are harmonic, at Γ and transverse, with each degenerate set given once. Stability away from Γ wasn't calculated.", "The static permittivity is for a cell that keeps its shape, so it leaves out any part from a piezoelectric strain.", "The remaining notes are on the crystal's structure and ground state.", "The gap in r²SCAN is typically 20 to 30% too narrow, by our tests."], "caution": "Some of these results are doubtful; see the notes after them.", "values": {"static_permittivity": 11.4, "electronic_permittivity": 3.05, "ionic_permittivity": 8.34, "refractive_index": 1.75, "principal_refractive_indices": [1.728, 1.75, 1.762], "birefringence": 0.033, "reflectance_below_the_gap": 0.074, "electronic_polarisability_Å3_per_formula_unit": 22.5, "static_permittivity_tensor": [[9.02, 0, 0.53], [0, 14.7, 0], [0.53, 0, 10.5]], "electronic_permittivity_tensor": [[3.08, 0, 0.05], [0, 3.06, 0], [0.05, 0, 3.01]], "born_charges_e": [{"site": "Ca1", "mean": 2.44, "tensor": [[2.55, -0.19, 0.06], [-0.15, 2.34, -0.02], [0.07, -0.06, 2.42]]}, {"site": "Ca2", "mean": 2.39, "tensor": [[2.36, -0.13, 0.01], [-0.11, 2.39, -0.08], [0, -0.06, 2.4]]}, {"site": "La", "mean": 3.89, "tensor": [[3.55, 0, -0.31], [0, 3.59, 0], [-0.26, 0, 4.54]]}, {"site": "B1", "mean": 2.11, "tensor": [[2.98, 0, 0.66], [0, 2.82, 0], [0.57, 0, 0.53]]}, {"site": "B2", "mean": 1.92, "tensor": [[2.28, -0.36, 0.52], [-0.45, 2.24, 0.84], [0.52, 0.82, 1.24]]}, {"site": "O1", "mean": -2.45, "tensor": [[-2.46, 0, 0.14], [0, -1.87, 0], [0.13, 0, -3.02]]}, {"site": "O2", "mean": -2.06, "tensor": [[-3.0, 0, -0.24], [0, -1.42, 0], [-0.22, 0, -1.76]]}, {"site": "O3", "mean": -1.84, "tensor": [[-2.0, -0.22, -0.46], [-0.21, -1.78, -0.17], [-0.45, -0.17, -1.76]]}, {"site": "O4", "mean": -1.88, "tensor": [[-1.61, 0.05, -0.07], [0.05, -2.36, -0.52], [-0.05, -0.51, -1.66]]}, {"site": "O5", "mean": -1.88, "tensor": [[-2.0, 0.44, -0.16], [0.38, -2.3, 0.12], [-0.15, 0.09, -1.36]]}, {"site": "O6", "mean": -1.89, "tensor": [[-2.12, 0.22, -0.03], [0.26, -2.1, -0.19], [-0.06, -0.13, -1.43]]}], "infrared_active_frequencies_cm-1": [23, 98, 100, 109, 118, 130, 136, 147, 163, 176, 196, 203, 222, 226, 237, 238, 243, 247, 264, 265, 271, 282, 287, 289, 292, 293, 307, 308, 325, 326, 345, 385, 446, 587, 592, 594, 603, 609, 624, 736, 751, 753, 931, 932, 939, 1218, 1248, 1251, 1279, 1294, 1342], "permittivity_that_each_adds": [0.21, 0.22, 1.03, 0.22, 0.87, 0.1, 0.03, 0.04, 0.03, 0.45, 0.11, 0.24, 0.48, 0.0, 0.53, 0.44, 0.04, 0.17, 0.44, 0.0, 0.14, 0.08, 0.28, 0.0, 0.1, 0.05, 0.63, 0.13, 0.23, 0.11, 0.32, 0.07, 0.11, 0.01, 0.0, 0.0, 0.01, 0.0, 0.01, 0.02, 0.0, 0.03, 0.0, 0.0, 0.0, 0.13, 0.14, 0.07, 0.01, 0.0, 0.0], "other_optical_frequencies_cm-1": [], "highest_polar_longitudinal_frequency_cm-1": 1354}, "measured": ["Measured: static permittivity 9.87 (along a, free permittivity ε11).", "Measured: static permittivity 14.3 (along b, free permittivity ε22)."], "structure": {"cell": {"a": 8.147, "b": 16.047, "c": 3.628, "beta": 101.4}, "sites": [["Ca", "4b", 0, 0.1144, 0], ["Ca", "4b", 0.1287, 0.3186, 0.3381], ["La", "2a", 0.3532, 0, 0.6652], ["B", "2a", 0.7412, 0, 0.3764], ["B", "4b", 0.3128, 0.1958, 0.7578], ["O", "2a", 0.1734, 0, 0.0818], ["O", "2a", 0.5683, 0, 0.279], ["O", "4b", 0.1601, 0.1687, 0.5588], ["O", "4b", 0.322, 0.2707, 0.9453], ["O", "4b", 0.326, 0.4252, 0.4247], ["O", "4b", 0.4554, 0.1485, 0.7631]], "relaxed_in": "r²SCAN", "starting_structure": "a measured one from the Crystallography Open Database"}, "ground_state": {"method": "r²SCAN", "program": "dft", "energy_above_hull_meV_per_atom": 1, "magnetic_order": "none"}, "notes_on_the_results": {"notes": ["Of the 8.34 that the ions add to the mean permittivity, 1.03 comes from the vibration at 100 cm⁻¹ (kinetic energy 50% Ca and 48% O) and 0.87 from that at 118 cm⁻¹ (51% Ca and 43% O). The lowest vibration that adds 0.1 or more is at 23 cm⁻¹ (52% O, 26% Ca and 22% La), and adds 0.21. The polar vibrations' mean frequency, weighted by what each adds and taken over inverse squares, is 108 cm⁻¹.", "The lowest optical vibration's kinetic energy is 52% O, 26% Ca and 22% La, and the highest one's 71% B and 29% O.", "The lowest vibration at Γ, at 23 cm⁻¹, is too near zero to tell whether the crystal would distort."]}, "run_times": {"this_property": ["r²SCAN DFPT Γ-point phonons, permittivity and Born charges with their ground state (18 atoms, 48 k-points, further k-points of its own for the field's response): 48 s on 16 vCPUs (AMD EPYC)."]}}